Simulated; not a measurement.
{"series": "HCN* → CH* + N* on Ir(111)", "what_changes": "the layer that covers the face", "about": "These values are gathered from the members' own records, and the series may have further members that aren't given here. A pair of members is compared in the methods that have both. The methods disagree on it if two put it in opposite orders, each by more than any stated margin, and it's otherwise too close to tell if one is within that margin. Signs are counted likewise. A percentage is null where the mean size is within the margin. Agreement between methods doesn't show that they're right.", "quantities": [{"quantity": "the top above the free molecule, in eV", "methods_and_checks": ["Plane-wave PAW DFT. rev-vdW-DF2 made the structures and vibrations, from starts that learned potentials proposed, and r²SCAN+rVV10, optB88-vdW and RPBE are single points on those structures. optB88-vdW is close kin to rev-vdW-DF2, so their agreement shows little. RPBE has no dispersion, so it binds large fragments too weakly, to the slab and to each other. A star marks what is adsorbed. Energies are electronic, with no zero-point energy unless they say so. PET-MAD ran with D3 dispersion. A covered cell keeps its whole layer, and no barrier to getting through that is counted. Against 15 barriers of small molecules on Ru, Rh, Ir and NiAl, derived from measurements (three are those of functionals that match molecular beams, one of them RPBE), the mean absolute error was 0.41 eV (46% of the mean size) in rev-vdW-DF2, 0.50 (55%) in r²SCAN+rVV10, 0.35 (39%) in optB88-vdW and 0.16 (18%) in RPBE. On average rev-vdW-DF2 put the 7 from the gas 0.56 eV (77%) too low, the 5 splittings on the surface 0.29 eV (31%) too low and the 3 recombinations 0.28 eV (22%) too high. In rev-vdW-DF2, 29 differences between them of over 0.2 eV (0.87 on average) were 58% off, and 86% had the right sign. So rev-vdW-DF2 missed our pass mark (0.2 eV and 25%, with differences under 50% off and 85% right in sign). RPBE met it. Trends between faces are barely tested. No measured case had a halogen, a precursor or a large ligand, or was on Mo or a silicide. That check is of clean faces. Among spectators only two values were checked, water's binding among O on Ru and CO's barrier to burning among O on Rh (with 0.44 of a layer, against the measured 0.5), and the mean absolute error was 0.18 eV (20% of the mean size) in rev-vdW-DF2, 0.33 (37%) in r²SCAN+rVV10, 0.18 (21%) in optB88-vdW and 0.27 (30%) in RPBE. These are too few for a pass."], "members": [{"member": "none", "rev-vdW-DF2": -0.56, "r²SCAN+rVV10": -0.8, "optB88-vdW": -0.34, "RPBE": 0.23}, {"member": "C*, 4 in the cell, or 3.9 a nm²", "note": "Its own record lists doubts. ", "rev-vdW-DF2": 0.45, "r²SCAN+rVV10": 0.31, "optB88-vdW": 0.64, "RPBE": 1.24}, {"member": "N*, 4 in the cell, or 3.9 a nm²", "note": "Its own record lists doubts. ", "rev-vdW-DF2": 0.25, "r²SCAN+rVV10": 0.07, "optB88-vdW": 0.45, "RPBE": 1.04}, {"member": "CH*, 6 in the cell, or 5.8 a nm²", "rev-vdW-DF2": 0.35, "r²SCAN+rVV10": 0.16, "optB88-vdW": 0.57, "RPBE": 1.14}], "agreement": {"margin": 0.05, "all methods but RPBE": {"on_each_member's_sign": {"agree": 4, "disagree": 0}, "on_each_pair's_order": {"agree": 6, "disagree": 0}}, "all methods": {"on_each_member's_sign": {"agree": 3, "disagree": 1}, "on_each_pair's_order": {"agree": 6, "disagree": 0}}, "r²SCAN+rVV10 against rev-vdW-DF2": {"on_each_member's_sign": {"agree": 4, "disagree": 0}, "on_each_pair's_order": {"agree": 6, "disagree": 0}, "mean_difference": -0.188, "mean_absolute_difference_as_percent_of_the_mean_size": 46.6, "mean_absolute_difference_in_changes_between_members_as_percent_of_their_mean_size": 9.9}, "optB88-vdW against rev-vdW-DF2": {"on_each_member's_sign": {"agree": 4, "disagree": 0}, "on_each_pair's_order": {"agree": 6, "disagree": 0}, "mean_difference": 0.208, "mean_absolute_difference_as_percent_of_the_mean_size": 51.6, "mean_absolute_difference_in_changes_between_members_as_percent_of_their_mean_size": 3.5}, "RPBE against rev-vdW-DF2": {"on_each_member's_sign": {"agree": 3, "disagree": 1}, "on_each_pair's_order": {"agree": 6, "disagree": 0}, "mean_difference": 0.79, "mean_absolute_difference_as_percent_of_the_mean_size": 196.3, "mean_absolute_difference_in_changes_between_members_as_percent_of_their_mean_size": 0.0}}}]}